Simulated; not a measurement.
{"formula": "Hf8In2C3N3", "space_group": "P-3m1", "property": "plasma frequency and Fermi velocity", "method": {"name": "r²SCAN", "program": "The DFT code and BoltzTraP2 26.3.1", "known_error": "In our tests on 28 metals, its plasma frequencies missed the measured ones by 13% in the median and were mostly too high, most of all in the magnets Fe and FeSn, at 1.7 and 2.6 times the measured."}, "notes": ["BoltzTraP2 interpolated the bands from 654 irreducible k-points. The sums over the Fermi surface are at 300 K, without spin–orbit coupling. The plasma frequency is Drude's, unscreened. All electrons are taken to have one mean free path λ, which isn't calculated. Correlations that make electrons heavier are left out."], "structure": {"cell": {"a": 3.274, "c": 25.149}, "sites": [["Hf", "2c", 0, 0, 0.1544], ["Hf", "2c", 0, 0, 0.3499], ["Hf", "2d", "1/3", "2/3", 0.0512], ["Hf", "2d", "1/3", "2/3", 0.4474], ["In", "2d", "1/3", "2/3", 0.2532], ["C", "1a", 0, 0, 0], ["C", "2d", "1/3", "2/3", 0.891], ["N", "1b", 0, 0, 0.5], ["N", "2d", "1/3", "2/3", 0.6013]], "relaxed_in": "r²SCAN", "starting_structure": "a calculated one from the Open Quantum Materials Database"}, "values": {"plasma_frequency_eV": 2.8, "rms_fermi_velocity_1e5_m_per_s": 4.6, "resistivity_times_mean_free_path_1e-16_ohm_m2": 29.8, "lowest_plasma_frequency_eV": 1.94, "highest_plasma_frequency_eV": 3.14, "resistivity_times_mean_free_path_along_best_axis_1e-16_ohm_m2": 24.1, "resistivity_times_mean_free_path_along_worst_axis_1e-16_ohm_m2": 56.3}, "ground_state": {"method": "r²SCAN", "program": "dft", "energy_above_hull_meV_per_atom": 44, "magnetic_order": "none"}, "notes_on_the_results": {"notes": ["The plasma frequency is 3.14 eV in the ab plane and 1.94 along c, with a root mean square of 2.80. On their own k-mesh, these sums have 0.21 states per eV and atom at the Fermi level.", "The resistivity times λ is 24.1 × 10⁻¹⁶ Ω m² in the ab plane and 56.3 along c, with a harmonic mean of 29.8."]}, "run_times": {"this_property": ["r²SCAN single point with band energies, 7 runs (16 atoms, 288 k-points): from 11 s (bands at 48 k-points) to 66 s (bands at 654 k-points) on 16 vCPUs, summing to 3.0 min.", "BoltzTraP2, band interpolation and Boltzmann transport, 4 runs (16 atoms, 7 bands): from 3 s (48 irreducible k-points) to 4 s (654 irreducible k-points) on 4 vCPUs (AMD EPYC), summing to 13 s.", "Together these used 49 vCPU-minutes."]}}